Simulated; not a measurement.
{"formula": "Pd5AuSn4", "space_group": "Immm", "property": "Mössbauer parameters", "of": {"nucleus": "119Sn"}, "method": {"name": "r²SCAN", "program": "dft", "known_error": "In our tests its isomer shifts missed 27 measured ones by 0.12 mm/s on average, and its splittings were typically a quarter off, and too large for tin(II)."}, "notes": ["The parameters are for atoms at rest. Velocities are for the γ ray of 23.87 keV. The splitting has the sign of eQVzz, for the excited level's tabulated quadrupole moment Q of −132 mb (Stone, IAEA, INDC(NDS)-0833, 2021). A site's number counts its element's sites in the structure's order.", "The isomer shift is against CaSnO₃ or SnO₂, from the density at the nucleus by a straight line that is fitted to the measured shifts of 27 sites. How well it ranks similar crystals hasn't been tested.", "Spin–orbit coupling is left out, which can move the gradients at and beside Au and Sn. In our tests it moved some heavy elements' by next to nothing, and Bi's in Bi₂Se₃ by over half."], "structure": {"cell": {"a": 3.613, "b": 8.492, "c": 12.525}, "sites": [["Pd", "2a", 0, 0, 0], ["Pd", "8l", 0, 0.216, 0.1638], ["Au", "2d", 0.5, 0, 0.5], ["Sn", "4h", 0, 0.2562, 0.5], ["Sn", "4j", 0.5, 0, 0.24]], "relaxed_in": "r²SCAN", "starting_structure": "a calculated one from the Alexandria database"}, "values": {"sites": {"Sn1": {"isomer_shift_mm_per_s": 1.86, "quadrupole_splitting_mm_per_s": 0.21, "Vzz_1e21_V_per_m2": -2.5, "asymmetry": 0.35, "Vzz_axis": "along a"}, "Sn2": {"isomer_shift_mm_per_s": 2.05, "quadrupole_splitting_mm_per_s": 1.82, "Vzz_1e21_V_per_m2": -20.8, "asymmetry": 0.59, "Vzz_axis": "along b"}}, "mean_isomer_shift_mm_per_s": 1.95}, "ground_state": {"method": "r²SCAN", "program": "dft", "energy_above_hull_meV_per_atom": 90, "magnetic_order": "none"}, "notes_on_the_results": {"notes": ["At Sn1, a coarser mesh of k-points changes the quadrupole splitting by 0.02 mm/s.", "By Löwdin's projections, Sn1's valence shell holds 1.48 s and 2.65 p electrons, of which the p orbital along the axis of Vzz holds 0.90 electrons, and the two across it 0.88 each on average; Sn2's valence shell holds 1.50 s and 2.55 p electrons, of which the p orbital along the axis of Vzz holds 0.99 electrons, and the two across it 0.78 each on average. These counts move charge from anions to cations, so they compare only between sites with like neighbours, and to about 0.03 electron. In our tests such counts followed large changes of a gradient, but not always those of about 10%. In a few test crystals an s electron was worth about +3.6 mm/s of shift, and a p electron −0.4."]}, "run_times": {"this_property": ["r²SCAN single point with electric field gradients, 2 runs (10 atoms): 10 s (1,080 k-points) and 39 s (2,160 k-points) on 16 vCPUs.", "r²SCAN single point (10 atoms, 432 k-points): 97 s on 4 vCPUs (Intel Xeon).", "Together these used 20 vCPU-minutes."]}}